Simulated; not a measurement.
{"formula": "Tl2Hg2PdCl8", "space_group": "C2/m", "property": "Bader charges", "method": {"name": "r²SCAN+rVV10, with Bader's analysis of the density", "program": "our DFT code", "known_error": "In our tests on over 100 crystals, our DFT code's and VASP's mean charges of an element differed by 0.01 e in the median, and by about 0.3 e at most, in perchlorates, where our DFT code's match a calculation with all the electrons."}, "notes": ["Sites are numbered by element in the order of the structure's list, and are given only where an element's atoms differ by 0.05 e or more.", "A Bader charge is not an oxidation state: in a salt it's usually smaller, and in an alloy it also counts how the atoms share the space.", "Our own script averages the atoms' charges, and gives any maximum of the density on a bond between two like atoms of a non-metal or metalloid to those atoms.", "The values leave out spin–orbit coupling.", "The remaining notes are on the crystal's structure and ground state.", "In our tests on compounds of Rh, Ir, Pd, Pt or Au with oxygen or a halogen, the gap in r²SCAN+rVV10 was typically 30 to 50% narrower than HSE06's, which may itself be too wide."], "structure": {"cell": {"a": 11.287, "b": 6.633, "c": 9.571, "beta": 108.74}, "sites": [["Tl", "4i", 0.3983, 0, 0.1663], ["Hg", "4i", 0.134, 0, 0.4029], ["Pd", "2a", 0, 0, 0], ["Cl", "4i", 0.0849, 0, 0.6959], ["Cl", "4i", 0.3517, 0, 0.5068], ["Cl", "8j", 0.138, 0.2431, 0.1305]], "relaxed_in": "r²SCAN+rVV10", "starting_structure": "a measured one from the Crystallography Open Database"}, "values": {"mean_charges_e": {"Tl": 0.78, "Hg": 0.9, "Pd": 0.67, "Cl": -0.5}, "charges_of_unlike_sites_e": {"Cl1": -0.47, "Cl2": -0.48, "Cl3": -0.53}, "mean_basin_volumes_Å3": {"Tl": 29.2, "Hg": 22.2, "Pd": 17.8, "Cl": 27.3}}, "ground_state": {"method": "r²SCAN+rVV10", "program": "our DFT code", "energy_above_hull_meV_per_atom": 0, "magnetic_order": "none"}, "run_times": {"this_property": ["Our DFT code, r²SCAN+rVV10 single point with Bader charges (13 atoms, 120 k-points): 14 s on 16 vCPUs (AMD EPYC)."]}}